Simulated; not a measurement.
{"formula": "RaBrCl", "space_group": "Pnma", "property": "spin–orbit splittings at the band edges", "method": {"name": "r²SCAN with spin–orbit coupling", "program": "dft", "known_error": "In our tests on 11 semiconductors with no atom heavier than tellurium, r²SCAN's split-off energies were typically 5% under the measured ones (in Carrier and Wei, arXiv:cond-mat/0403409), while its gaps are usually too narrow, and its spin splittings have had only one test against measurement (Sakano et al., arXiv:1205.3005)."}, "notes": ["The bands, and so the gap, were made self-consistent with spin–orbit coupling, with no atom moved.", "The crystal has an inversion, which with time reversal keeps every level twofold, so no band's spins are split.", "The remaining notes are on the crystal's structure and ground state.", "Rough estimates, from structures that learned potentials relaxed, put some other structures of this formula higher, and DFT didn't calculate them.", "Nearly all the compounds of Ra from which the hull is built are copies of like elements' compounds, so a missing competing phase is likelier than usual.", "The gap of a halide in r²SCAN+rVV10 is typically 25 to 35% too narrow, by our tests.", "With spin–orbit coupling a gap in r²SCAN+rVV10 is usually too narrow, so it needn't be nearer the real one than the gap without."], "caution": "Some of these results are doubtful; see the notes after them.", "structure": {"cell": {"a": 8.302, "b": 4.933, "c": 9.706}, "sites": [["Ra", "4c", 0.2375, 0.25, 0.1211], ["Br", "4c", 0.4696, 0.25, 0.8259], ["Cl", "4c", 0.3563, 0.25, 0.4327]], "relaxed_in": "r²SCAN+rVV10", "starting_structure": "a guess, made by putting other elements into another crystal's structure, with its cell estimated from like compounds, by learned potentials and a fit to DFT's volumes"}, "values": {"r²SCAN_gap_without_the_coupling_eV": 5.25, "r²SCAN_gap_with_the_coupling_eV": 5.1, "valence_top_at": "Γ", "conduction_bottom_at": "Γ", "valence_spin_splitting_meV": 0, "valence_spin_splitting_coefficient_α_eV_Å": 0, "conduction_spin_splitting_meV": 0, "conduction_spin_splitting_coefficient_α_eV_Å": 0}, "ground_state": {"method": "r²SCAN+rVV10", "program": "dft", "energy_above_hull_meV_per_atom": 0, "magnetic_order": "none"}, "notes_on_the_results": {"notes": ["Without the coupling, the valence edge at Γ has three levels within 147 meV. With it, the second pair of levels there lies 83 meV lower than the first, and the third 484 meV lower. The closest fit to one threefold level has a split-off energy of 430 meV. That doesn't count as a value, since without the coupling another level lies only 248 meV beyond them, and may be among those pairs.", "Without the coupling, the conduction edge isn't a threefold level that lies clear of the other bands, so it gets no split-off energy."]}, "run_times": {"this_property": ["r²SCAN single point, 2 runs (12 atoms): 20 s (24 k-points) and 46 s (108 k-points) on 4 vCPUs (Intel Xeon).", "r²SCAN single point with band energies (12 atoms, 24 k-points, bands at 54 k-points): 15 s on 16 vCPUs (Intel Xeon).", "r²SCAN single point with band energies (12 atoms, 24 k-points, bands at 4 k-points): 25 s on 4 vCPUs (Intel Xeon).", "r²SCAN+SOC single point with band energies (12 atoms, 24 k-points, with a search for the band edges over many further k-points): 4.8 min on 16 vCPUs (Intel Xeon).", "Together these used 87 vCPU-minutes."]}}